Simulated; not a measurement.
{"material": "Hf0.5Zr0.5O2 with La on 6.25% of the cation sites and compensating vacancies on 1.56% of the O sites, as a (111) film at +2% biaxial strain", "series": ["Hf0.5Zr0.5O2 with 2 X on cation sites and 1 anion vacancy, in a cell of 32 formula units, as a (111) film at +2% strain: the element X changes", "Hf0.5Zr0.5O2 with 2 La on cation sites and 1 anion vacancy, in a cell of 32 formula units, as a (111) film: the strain changes", "Fluorite oxides with 2 La on cation sites and 1 anion vacancy, in a cell of 32 formula units, as a (111) film at +2% strain: the host changes", "Hf0.5Zr0.5O2 with 2n La on cation sites and n anion vacancies, in a cell of 32 formula units, as a (111) film at +2% strain: the number n changes"], "method": "Plane-wave PAW DFT in our DFT code, with static nuclei, in a neutral periodic cell of 32 formula units, Hf15Zr15La2O63. Structures were searched with the learned potential PET-MAD, which also proposed the steps, and relaxed on r²SCAN+rVV10's forces at the k-point (¼, ¼, ¼). Values in r²SCAN, PBEsol and LDA are each relaxed again in that functional, on its own lattice, and HSE06's are single points on the r²SCAN+rVV10 structures. Energies, gaps and charges are taken on four k-points that include Γ, after a search for lower electronic states, which also tries spin in the main method, and in the others if the gap is narrow. A gap is between the last filled and the first empty level there, a defect's included. The smooth cutoff is centred at 570 eV, or 510 eV in HSE06. The film is a bulk cell with no surfaces, whose plane is held at this strain from the same composition's stress-free polar phase (positive is tensile). It can stretch and shear out of that plane. The polar phase's long axis is a, its polar and spacer layers alternate along b, and its polar axis is c. Space groups are those of the pure oxides. The starting state was tested for a plateau by relaxing its atoms further, towards 0.001 eV/Å, and then its cell if they moved, and any fall of over 0.5 meV per formula unit was kept. The reversed states and any minimum on a route weren't tested so. The cations are in one fixed quasi-random arrangement. Coordinations are Hoppe's effective ones, with their weighted bond lengths. The dopants' and vacancies' sites aren't searched again in the reversed state, so it can differ in energy. Uniform reversal is a climbing elastic band on which the rows of anions along c are held in step, as is the ions' net shift along a and b. The atoms are otherwise free. A barrier is its top over the starting state. That top wasn't tested for a second unstable direction, so a lower way may lie beside it. The polarisation is half the charge that a reversal moves along c, by Berry phases. Those phases, and the images' and the reversed state's energies, are at (¼, ¼, ¼). The steepest slope is the field along c at which the band's own path would run downhill throughout. Nothing is relaxed in a field, so it only estimates the intrinsic coercive field. Real films switch by nuclei and moving walls, at lower fields. The free path holds no atoms, and its barrier depends on the cell's size. It was searched with PET-MAD, on which its way between the saddles rests. The other methods have only the saddle that is highest in the main one.", "known_errors": ["The checks against measurements give mean differences, for r²SCAN+rVV10 unless another method is named. Our marks were set beforehand. A value's is in brackets, and changes between compositions or stresses have to be within 50% of their size, with 80% going the right way.", "The polarisation by the tetragonal route, against spontaneous ones inferred from Y-doped HfO2 films: 12% off on 3 values (mark 20%). This met our marks.", "That polarisation, against √3 times the remanent one of (111) HfO2 films with Ce, Y or Zr: 2.1 times as large on 5 values (mark 20%); the changes are 46% off; 2 of 2 go the right way. This missed our marks. A remanent value counts only the part of a film that is polar and switches.", "The steepest slope of a uniform reversal's energy against its polarisation, on the route where it's least, against the coercive fields along c of (111) HfO2 films with Ce, Y or Zr: 7.7 times as large on 5 values (mark 50%). This missed our marks. Films switch by nuclei and moving walls.", "Barriers have no measured values. Other dopants weren't checked, nor the effects of vacancies or strain.", "VASP's r²SCAN+rVV10 differs by 4% on 22 barriers (of 74 meV per formula unit on average).", "In undoped crystals, on 24 barriers (of 106 meV per formula unit on average), the differences from the RPA are 5% for r²SCAN+rVV10, 7% for r²SCAN, 5% for PBEsol, 9% for LDA and 12% for HSE06.", "The free path is searched twice, the second time harder, and the lower sound one is kept. ", "Our DFT code warns that the Berry phases' mesh is coarse, but 2×2×4 k-points changed 15 polarisations by 0.3% at most.", "Another quasi-random arrangement of the dopants changed 48 uniform barriers by 11% on average, and 37 meV per formula unit at most."], "doubts": ["Some of these results are doubtful; see the notes after them."], "starting_state": {"r²SCAN+rVV10": {"a_b_c_A": [5.323, 5.109, 5.141], "angles_deg": [91.4, 91.5, 91.4], "volume_per_cation_site_A3": 34.92, "by_element": {"La": {"coordination": 6.6, "bond_A": 2.411, "bader_charge_e": 2.15}, "Hf": {"coordination": 6.6, "bond_A": 2.142, "bader_charge_e": 2.73}, "Zr": {"coordination": 6.4, "bond_A": 2.148, "bader_charge_e": 2.68}, "O": {"coordination": 3.3, "bond_A": 2.151, "bader_charge_e": -1.36}}, "mean_anion_shifts_from_fluorite_A": {"tetragonal_along_a": 0.36, "polar_along_c": 0.258, "antipolar_along_c": 0.26}, "mean_stress_in_the_plane_GPa": 6.1}, "gap_eV": {"r²SCAN+rVV10": 3.97, "HSE06": 5.03}}, "uniform_reversal": {"by the tetragonal structure": {"motion": "The threefold oxygens go back through their fluorite sites, and the same layers end polar.", "barrier_meV_per_formula_unit": {"r²SCAN+rVV10": 42.7, "PBEsol": 37.8, "HSE06": 40.2}, "polarisation_uC_per_cm2": {"r²SCAN+rVV10": 41.8, "r²SCAN": 39.1, "PBEsol": 42.2, "LDA": 44.7}, "steepest_slope_as_a_field_there_and_back_MV_per_cm": {"r²SCAN+rVV10": [17.5, 5.5], "r²SCAN": [20.5, 4.8], "PBEsol": [17.1, 5.4], "LDA": [7.5, 4.4]}, "reversed_state's_energy_meV_per_formula_unit": {"r²SCAN+rVV10": 33.9, "r²SCAN": 31.8, "PBEsol": 29.1, "LDA": 29.7}, "r²SCAN+rVV10": {"tetragonal_minimum": "a distorted one, in which only 23% of the Hf and Zr that could have eight bonds keep them", "polarisation_normal_to_the_film_uC_per_cm2": 23.8, "anions'_mean_travel_against_the_cations_A": 0.477, "effective_charge_of_an_anion_over_that_travel_e": -1.94, "images": {"charge_switched_uC_per_cm2": [0.0, 7.6, 16.9, 27.5, 36.0, 44.7, 51.7, 53.8, 57.8, 62.6, 67.1, 76.2, 83.7], "energy_meV_per_formula_unit": [0.0, 7.6, 20.9, 26.0, 22.3, 13.1, 7.3, 14.0, 39.6, 42.6, 38.5, 33.9], "largest_force_left_eV_per_A": 0.05}}, "top": {"r²SCAN+rVV10": {"a_b_c_A": [5.307, 5.125, 5.116], "angles_deg": [91.5, 91.9, 91.4], "volume_per_cation_site_A3": 34.74, "by_element": {"La": {"coordination": 6.8, "bond_A": 2.383, "bader_charge_e": 2.14}, "Hf": {"coordination": 6.1, "bond_A": 2.12, "bader_charge_e": 2.72}, "Zr": {"coordination": 6.2, "bond_A": 2.143, "bader_charge_e": 2.69}, "O": {"coordination": 3.1, "bond_A": 2.14, "bader_charge_e": -1.36}}, "mean_anion_shifts_from_fluorite_A": {"tetragonal_along_a": 0.321, "polar_along_c": -0.121, "antipolar_along_c": -0.111}, "mean_stress_in_the_plane_GPa": 2.8}, "gap_eV": {"r²SCAN+rVV10": 3.8, "HSE06": 4.88}}}, "with the layers changing roles": {"motion": "The spacer layers turn polar as the polar ones turn into spacers. Halfway is the Pbcn structure, or the tetragonal one where the antipolar shift vanishes.", "barrier_meV_per_formula_unit": {"r²SCAN+rVV10": 30.1, "HSE06": 22.0}, "polarisation_uC_per_cm2": {"r²SCAN+rVV10": 39.1, "r²SCAN": 36.9}, "steepest_slope_as_a_field_there_and_back_MV_per_cm": {"r²SCAN+rVV10": [7.4, 4.1], "r²SCAN": [6.1, 4.1], "PBEsol": [6.9, 4.4]}, "reversed_state's_energy_meV_per_formula_unit": {"r²SCAN+rVV10": 16.3, "r²SCAN": 12.1, "PBEsol": 11.6}, "antipolar_shift_near_halfway_A": {"r²SCAN+rVV10": 0.12, "r²SCAN": 0.14, "PBEsol": 0.11}, "r²SCAN+rVV10": {"polarisation_normal_to_the_film_uC_per_cm2": 22.2, "anions'_mean_travel_against_the_cations_A": 0.443, "effective_charge_of_an_anion_over_that_travel_e": -1.95, "images": {"charge_switched_uC_per_cm2": [0.0, -0.8, 0.7, 0.8, 4.4, 10.0, 17.0, 24.8, 31.2, 54.1, 63.5, 71.6, 78.3], "energy_meV_per_formula_unit": [0.0, 0.1, 0.4, 0.1, 2.1, 9.7, 20.5, 30.1, 28.9, 26.8, 19.8, 16.3], "largest_force_left_eV_per_A": 0.07}}, "top": {"r²SCAN+rVV10": {"a_b_c_A": [5.296, 5.139, 5.127], "angles_deg": [91.3, 91.9, 91.3], "volume_per_cation_site_A3": 34.84, "by_element": {"La": {"coordination": 7.1, "bond_A": 2.41, "bader_charge_e": 2.14}, "Hf": {"coordination": 6.3, "bond_A": 2.125, "bader_charge_e": 2.73}, "Zr": {"coordination": 6.0, "bond_A": 2.125, "bader_charge_e": 2.68}, "O": {"coordination": 3.1, "bond_A": 2.135, "bader_charge_e": -1.36}}, "mean_anion_shifts_from_fluorite_A": {"tetragonal_along_a": 0.331, "polar_along_c": 0.081, "antipolar_along_c": 0.141}, "mean_stress_in_the_plane_GPa": 2.0}, "gap_eV": {"r²SCAN+rVV10": 3.94, "HSE06": 5.0}}}, "across the cation planes": {"motion": "The threefold oxygens go on through a plane of cations, by the Pbcm structure. That moves charge the opposite way to the other two routes.", "barrier_meV_per_formula_unit": {"r²SCAN+rVV10": 145.6, "r²SCAN": 156.0, "PBEsol": 145.7, "LDA": 145.8, "HSE06": 171.2}, "polarisation_uC_per_cm2": {"r²SCAN+rVV10": 68.9, "r²SCAN": 70.9, "PBEsol": 69.3, "LDA": 68.7}, "steepest_slope_as_a_field_there_and_back_MV_per_cm": {"r²SCAN+rVV10": [17.8, 16.1], "r²SCAN": [17.7, 16.5], "PBEsol": [17.8, 16.5], "LDA": [19.3, 17.4]}, "reversed_state's_energy_meV_per_formula_unit": {"r²SCAN+rVV10": 0.1, "r²SCAN": 0.0, "PBEsol": -1.1, "LDA": -1.9}, "r²SCAN+rVV10": {"polarisation_normal_to_the_film_uC_per_cm2": 39.1, "anions'_mean_travel_against_the_cations_A": 0.75, "effective_charge_of_an_anion_over_that_travel_e": -2.03, "images": {"charge_switched_uC_per_cm2": [0.0, 8.4, 19.4, 32.1, 48.0, 66.0, 85.8, 103.1, 117.7, 129.5, 137.8], "energy_meV_per_formula_unit": [0.0, 9.1, 44.6, 91.1, 129.7, 145.3, 130.2, 92.0, 43.2, 9.2, 0.1], "largest_force_left_eV_per_A": 0.04}}, "top": {"r²SCAN+rVV10": {"a_b_c_A": [5.358, 5.05, 5.094], "angles_deg": [92.7, 91.6, 91.6], "volume_per_cation_site_A3": 34.4, "by_element": {"La": {"coordination": 6.6, "bond_A": 2.437, "bader_charge_e": 2.15}, "Hf": {"coordination": 6.2, "bond_A": 2.127, "bader_charge_e": 2.71}, "Zr": {"coordination": 6.0, "bond_A": 2.136, "bader_charge_e": 2.67}, "O": {"coordination": 3.0, "bond_A": 2.128, "bader_charge_e": -1.35}}, "mean_anion_shifts_from_fluorite_A": {"tetragonal_along_a": 0.345, "polar_along_c": 0.612, "antipolar_along_c": 0.608}, "mean_stress_in_the_plane_GPa": 6.9}, "gap_eV": {"r²SCAN+rVV10": 4.07, "HSE06": 5.1}}}}, "easiest_uniform_route": {"r²SCAN+rVV10": "with the layers changing roles", "HSE06": "with the layers changing roles"}, "lowest_free_path_found": {"search": "PET-MAD relaxed 14 paths, towards 3 reversed states. The one that was kept, by its r²SCAN+rVV10 top, began as the route with the layers changing roles, taken as a moving front. It has 2 high summits in PET-MAD, of which r²SCAN+rVV10 refined 1.", "barrier_meV_per_formula_unit": {"r²SCAN+rVV10": 17.8, "r²SCAN": 14.2, "PBEsol": 13.8, "LDA": 14.3, "HSE06": 14.1}, "r²SCAN+rVV10": {"barrier_eV_per_cell": 0.57, "barrier_over_the_lowest_uniform_one": 0.59, "rows_of_oxygen_at_the_top": {"under a fifth of the way": 0, "on their way": 8, "over four fifths of the way": 8}}, "top": {"r²SCAN+rVV10": {"a_b_c_A": [5.286, 5.136, 5.124], "angles_deg": [91.3, 92.1, 91.5], "volume_per_cation_site_A3": 34.73, "by_element": {"La": {"coordination": 7.0, "bond_A": 2.418, "bader_charge_e": 2.15}, "Hf": {"coordination": 6.2, "bond_A": 2.121, "bader_charge_e": 2.73}, "Zr": {"coordination": 6.3, "bond_A": 2.14, "bader_charge_e": 2.69}, "O": {"coordination": 3.2, "bond_A": 2.139, "bader_charge_e": -1.36}}, "mean_anion_shifts_from_fluorite_A": {"tetragonal_along_a": 0.323, "polar_along_c": -0.108, "antipolar_along_c": 0.133}, "mean_stress_in_the_plane_GPa": 2.6}, "gap_eV": {"r²SCAN+rVV10": 4.11, "HSE06": 5.22}}}, "changes": {"from": "Hf0.5Zr0.5O2 with La on 6.25% of the cation sites and compensating vacancies on 1.56% of the O sites, as a (111) film at 0% biaxial strain", "the barrier to uniform reversal by the tetragonal structure, in meV per formula unit": {"r²SCAN+rVV10": -16.9, "PBEsol": -14.7, "HSE06": -13.4, "methods_agree_on_the_sign": "yes"}, "the barrier to uniform reversal across the cation planes, in meV per formula unit": {"r²SCAN+rVV10": 8.3, "r²SCAN": 8.3, "PBEsol": 7.3, "LDA": 8.8, "HSE06": 7.4, "methods_agree_on_the_sign": "yes"}, "the barrier on the lowest free path found, in meV per formula unit": {"methods_agree_on_the_sign": "yes", "note": "The two paths lead to different reversed states, by different routes, which the methods can rank differently."}, "the polarisation that reverses by the tetragonal structure, in μC/cm²": {"r²SCAN+rVV10": -5.5, "r²SCAN": -6.4, "PBEsol": -5.6, "LDA": -4.8, "methods_agree_on_the_sign": "yes"}, "the polarisation that reverses across the cation planes, in μC/cm²": {"r²SCAN+rVV10": 3.5, "r²SCAN": 4.2, "PBEsol": 3.6, "LDA": 3.3, "methods_agree_on_the_sign": "yes"}}, "r²SCAN+rVV10_structure_at_the_top_with_the_layers_changing_roles": {"cell_A": [[10.59, -0.059, -0.169], [-0.184, 10.276, -0.169], [-0.184, -0.059, 10.251]], "fractional_positions": {"La": "0.9953 0.0001 0.0165; 0.2543 0.4921 0.2540", "Hf": "0.0173 0.0047 0.5080; 0.9812 0.2565 0.7659; 0.0190 0.5060 0.5058; 0.9953 0.7401 0.2594; 0.2678 0.2402 0.5088; 0.2684 0.7428 0.5052; 0.5115 0.2490 0.2778; 0.4848 0.2637 0.7769; 0.5029 0.5243 0.0055; 0.5125 0.5121 0.5105; 0.5080 0.7579 0.2738; 0.7364 0.9817 0.7674; 0.7486 0.2433 0.0003; 0.7698 0.2302 0.5081; 0.7560 0.7406 0.0028", "Zr": "0.9922 0.2489 0.2699; 0.0001 0.5103 0.0052; 0.9895 0.7498 0.7579; 0.2406 0.0047 0.2693; 0.2371 0.9909 0.7598; 0.2432 0.2352 0.9918; 0.2335 0.5015 0.7649; 0.2550 0.7580 0.0181; 0.4948 0.0169 0.0210; 0.5182 0.0106 0.5188; 0.4839 0.7597 0.7716; 0.7406 0.0050 0.2529; 0.7310 0.5024 0.2580; 0.7340 0.4934 0.7579; 0.7710 0.7376 0.5014", "O": "0.1527 0.1409 0.1415; 0.1111 0.1315 0.3827; 0.1701 0.1165 0.6224; 0.1083 0.1412 0.8713; 0.0657 0.3873 0.1583; 0.1581 0.3803 0.4248; 0.0715 0.3974 0.6704; 0.1546 0.3945 0.9202; 0.1405 0.6343 0.1178; 0.1153 0.6359 0.3809; 0.1611 0.6262 0.6244; 0.0940 0.6236 0.8697; 0.1043 0.8747 0.1713; 0.1784 0.8974 0.4212; 0.0803 0.8882 0.6570; 0.1507 0.8737 0.8949; 0.3968 0.1717 0.1256; 0.3717 0.1222 0.3810; 0.4197 0.1326 0.6319; 0.3504 0.1223 0.8782; 0.4088 0.3669 0.3990; 0.3250 0.3597 0.6617; 0.3936 0.3754 0.9144; 0.4024 0.6475 0.1261; 0.3758 0.6300 0.3858; 0.4091 0.6237 0.6319; 0.3502 0.6288 0.8837; 0.3456 0.8986 0.1454; 0.4210 0.8669 0.4106; 0.3352 0.8602 0.6592; 0.3988 0.8767 0.9053; 0.6394 0.1438 0.1400; 0.6195 0.1246 0.3890; 0.6719 0.1133 0.6324; 0.5944 0.1361 0.8886; 0.5365 0.4119 0.1667; 0.6596 0.3724 0.3980; 0.5723 0.3886 0.6570; 0.6419 0.3869 0.9064; 0.6463 0.6380 0.1331; 0.6136 0.6282 0.3836; 0.6618 0.6190 0.6248; 0.6039 0.6367 0.8808; 0.5826 0.9020 0.1608; 0.6706 0.8740 0.3947; 0.5828 0.8838 0.6600; 0.6455 0.8873 0.9144; 0.8776 0.1367 0.1447; 0.8647 0.0999 0.3900; 0.9206 0.1299 0.6259; 0.8424 0.1210 0.8747; 0.8061 0.3710 0.1478; 0.9119 0.3527 0.4151; 0.8227 0.3524 0.6626; 0.8975 0.3589 0.9105; 0.8929 0.6257 0.1279; 0.8649 0.6040 0.3779; 0.9083 0.6181 0.6269; 0.8478 0.6080 0.8848; 0.8391 0.8650 0.1543; 0.9295 0.8455 0.4127; 0.8325 0.8630 0.6488; 0.8814 0.8510 0.8877"}}, "notes_on_the_results": {"doubts": ["In LDA, the reversed state of the route with the layers changing roles distorted past our own limits for counting it as that phase, or changed its variant. It ended 0.33 Å rms from the pure polar phase, with 2 atoms over 0.7 Å from its sites, and 48% of the way to the tetragonal phase."]}, "run_times": ["tighter r²SCAN+rVV10 relaxations of the phases in our DFT code, 6 runs (95 atoms): 60 to 272 s each on 8 vCPUs (AMD EPYC, Intel Xeon).", "one route's r²SCAN+rVV10 relaxations and elastic bands in our DFT code, with starts and steps from PET-MAD, 4 runs (95 atoms): 626 to 2,496 s each on 8 vCPUs (AMD EPYC, Intel Xeon).", "a search for paths with PET-MAD, and its r²SCAN+rVV10 saddles in our DFT code, 2 runs (95 atoms): 1,044 to 1,145 s each on 16 vCPUs (Intel Xeon).", "r²SCAN+rVV10 single points in our DFT code, with a search for lower electronic states and Bader charges (95 atoms): 5,711 s on 8 vCPUs (Intel Xeon).", "the phases, bands and saddle relaxed again in r²SCAN, in our DFT code, with steps from PET-MAD (95 atoms): 6,305 s on 8 vCPUs (Intel Xeon).", "tighter r²SCAN relaxations of the phases in our DFT code (95 atoms): 352 s on 8 vCPUs (Intel Xeon).", "r²SCAN single points in our DFT code, with a search for lower electronic states (95 atoms): 705 s on 8 vCPUs (Intel Xeon).", "the phases, bands and saddle relaxed again in PBEsol, in our DFT code, with steps from PET-MAD (95 atoms): 2,716 s on 8 vCPUs (Intel Xeon).", "tighter PBEsol relaxations of the phases in our DFT code (95 atoms): 194 s on 8 vCPUs (AMD EPYC).", "PBEsol single points in our DFT code, with a search for lower electronic states (95 atoms): 234 s on 8 vCPUs (Intel Xeon).", "the phases, bands and saddle relaxed again in LDA, in our DFT code, with steps from PET-MAD (95 atoms): 4,756 s on 8 vCPUs (Intel Xeon).", "tighter LDA relaxations of the phases in our DFT code (95 atoms): 188 s on 8 vCPUs (AMD EPYC).", "LDA single points in our DFT code, with a search for lower electronic states (95 atoms): 152 s on 8 vCPUs (AMD EPYC).", "HSE06 single points in our DFT code, with a search for lower electronic states (95 atoms): 7,445 s on 16 vCPUs (Intel Xeon).", "r²SCAN+rVV10 single points in our DFT code, with a search for lower electronic states and Berry phases (95 atoms): 4,607 s on 8 vCPUs (Intel Xeon).", "r²SCAN single points in our DFT code, with a search for lower electronic states and Berry phases (95 atoms): 2,660 s on 8 vCPUs (Intel Xeon).", "PBEsol single points in our DFT code, with a search for lower electronic states and Berry phases (95 atoms): 1,421 s on 8 vCPUs (Intel Xeon).", "LDA single points in our DFT code, with a search for lower electronic states and Berry phases (95 atoms): 310 s on 8 vCPUs (Intel Xeon).", "HSE06 single points in our DFT code, with a search for lower electronic states (95 atoms): 14 s on one H100."]}